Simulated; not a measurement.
{"series": "on β-Si₃N₄(0001) with 6.0 NH₂ and 6.0 NH per nm², at a grafted M–NH₂: AlCl₃ monomer binds at N–H and loses Cl as HCl", "what_changes": "the hydroxide or amide that is grafted beneath", "about": "These values are gathered from the members' own records, and the series may have further members that aren't given here. A pair of members is compared in the methods that have both. The methods disagree on it if two put it in opposite orders, each by more than any stated margin, and it's otherwise too close to tell if one is within that margin. Signs are counted likewise. A percentage is null where the mean size is within the margin. Agreement between methods doesn't show that they're right.", "quantities": [{"quantity": "the barrier from the lowest earlier minimum on the surface to the saddle, in eV", "methods_and_checks": [{"for": ["Al(NH₂)₂", "B(NH₂)₂", "Ga(NH₂)₂"], "about": "Plane-wave PAW DFT on slabs in VASP 6.6.1, with no zero-point terms. A learned potential proposed the structures, r²SCAN+rVV10 converged them, and any other method is a single point on those. This sort of step missed our check against measurements. Against 4 measured apparent activation energies, of silanes with silica's OH and of water with Al–CH₃, with zero-point terms added, r²SCAN+rVV10 was off by 0.27 eV on average (31% of their mean size), and too low in 2. On the same structures the error was 0.26 eV (30%) in HSE06-D3(BJ), 0.28 eV (33%) in rev-vdW-DF2, 0.48 eV (56%) in RPBE. Of 5 differences over 0.3 eV between those cases, r²SCAN+rVV10 had the right sign in 3, and was off by 0.45 eV (55%) on average. One reference was measured in supercritical CO₂, and one is our slope through two measured rates. No barrier of a metal precursor, or on a nitride, was checked. As a rough test of energies, one molecule's ligand exchanges in r²SCAN+rVV10 released this share of a whole cycle's measured heat, which includes the film's condensation: 72% for Al₂O₃. These checks, and any counts of repeated searches, are from calculations in our DFT code, another code. On our DFT code's structures for 81 cases, VASP's barriers and energies differed from that code's by a mean 0.016 eV in r²SCAN+rVV10 (1.4% of their mean size), by 0.009 eV or less in HSE06-D3(BJ) and RPBE (under 1%), and by 0.031 eV in rev-vdW-DF2 (3%). In the 38 quickest of 64 cases that were repeated whole, r²SCAN+rVV10's values differed by a median 0.013 eV (1%). But three of those searches ended with another path or site, and had values up to fourfold, or 1.5 eV, apart. RPBE has no dispersion term, so can put a state that dispersion binds, as it does a large adsorbed molecule, far too high. The methods' agreement is therefore also counted without it."}, {"for": ["Si(NH₂)₃", "Ta(NH₂)₄"], "about": "Plane-wave PAW DFT on slabs in VASP 6.6.1, with no zero-point terms. A learned potential proposed the structures, r²SCAN+rVV10 converged them, and any other method is a single point on those. This sort of step missed our check against measurements. Against 4 measured apparent activation energies, of silanes with silica's OH and of water with Al–CH₃, with zero-point terms added, r²SCAN+rVV10 was off by 0.27 eV on average (31% of their mean size), and too low in 2. On the same structures the error was 0.26 eV (30%) in HSE06-D3(BJ), 0.28 eV (33%) in rev-vdW-DF2, 0.48 eV (56%) in RPBE. Of 5 differences over 0.3 eV between those cases, r²SCAN+rVV10 had the right sign in 3, and was off by 0.45 eV (55%) on average. One reference was measured in supercritical CO₂, and one is our slope through two measured rates. No barrier of a metal precursor, or on a nitride, was checked. As a rough test of energies, one molecule's ligand exchanges in r²SCAN+rVV10 released this share of a whole cycle's measured heat, which includes the film's condensation: 72% for Al₂O₃. These checks, and any counts of repeated searches, are from calculations in our DFT code, another code. On our DFT code's structures for 81 cases, VASP's barriers and energies differed from that code's by a mean 0.016 eV in r²SCAN+rVV10 (1.4% of their mean size), by 0.009 eV or less in HSE06-D3(BJ) and RPBE (under 1%), and by 0.031 eV in rev-vdW-DF2 (3%). In the 38 quickest of 64 cases that were repeated whole, r²SCAN+rVV10's values differed by a median 0.013 eV (1%). But three of those searches ended with another path or site, and had values up to fourfold, or 1.5 eV, apart. RPBE has no dispersion term, so can put a state that dispersion binds, as it does a large adsorbed molecule, far too high. The methods' agreement is therefore also counted without it. A value “on a cluster” is a hybrid's on the slab, corrected to the named method on a cluster that is cut from it, and so isn't independent of that hybrid's."}], "members": [{"member": "Al(NH₂)₂", "note": "In such a lowest product the bridging N usually keeps both its H atoms, and the graft can gain a further bond to the surface, which the value includes.", "r²SCAN+rVV10": 0.91, "HSE06-D3(BJ)": 0.91, "rev-vdW-DF2": 0.83, "RPBE": 1.01}, {"member": "B(NH₂)₂", "r²SCAN+rVV10": 0.81, "HSE06-D3(BJ)": 0.82, "rev-vdW-DF2": 0.76, "RPBE": 0.54}, {"member": "Ga(NH₂)₂", "note": "Its own record lists a doubt. Its largest rise ends at a product far above its lowest. In such a lowest product the bridging N usually keeps both its H atoms, and the graft can gain a further bond to the surface, which the value includes.", "r²SCAN+rVV10": 0.6, "HSE06-D3(BJ)": 0.68, "rev-vdW-DF2": 0.53, "RPBE": 0.07}, {"member": "Si(NH₂)₃", "r²SCAN+rVV10": 0.82, "CCSD(T) on a cluster": 0.92, "HSE06-D3(BJ)": 0.8, "rev-vdW-DF2": 0.83, "RPBE": 0.89, "ωB97M-V on a cluster": 0.88}, {"member": "Ta(NH₂)₄", "note": "Its own record lists a doubt. Its largest rise ends at a product far above its lowest. Its barrier is out of a deeper well, in which a ligand has passed to the surface.", "r²SCAN+rVV10": 1.37, "HSE06-D3(BJ)": 1.37, "rev-vdW-DF2": 1.28, "RPBE": 1.45, "ωB97M-V on a cluster": 1.54}], "agreement": {"margin": 0.03, "all methods but RPBE and CCSD(T) on a cluster and ωB97M-V on a cluster": {"on_each_member's_sign": {"agree": 5, "disagree": 0}, "on_each_pair's_order": {"agree": 8, "disagree": 0, "too_close_to_tell": 2}}, "all methods": {"on_each_member's_sign": {"agree": 5, "disagree": 0}, "on_each_pair's_order": {"agree": 8, "disagree": 0, "too_close_to_tell": 2}}, "HSE06-D3(BJ) against r²SCAN+rVV10": {"on_each_member's_sign": {"agree": 5, "disagree": 0}, "on_each_pair's_order": {"agree": 9, "disagree": 0, "too_close_to_tell": 1}, "mean_difference": 0.014, "mean_absolute_difference_as_percent_of_the_mean_size": 2.4, "mean_absolute_difference_in_changes_between_members_as_percent_of_their_mean_size": 12.8}, "rev-vdW-DF2 against r²SCAN+rVV10": {"on_each_member's_sign": {"agree": 5, "disagree": 0}, "on_each_pair's_order": {"agree": 8, "disagree": 0, "too_close_to_tell": 2}, "mean_difference": -0.056, "mean_absolute_difference_as_percent_of_the_mean_size": 6.7, "mean_absolute_difference_in_changes_between_members_as_percent_of_their_mean_size": 14.0}, "RPBE against r²SCAN+rVV10": {"on_each_member's_sign": {"agree": 5, "disagree": 0}, "on_each_pair's_order": {"agree": 9, "disagree": 0, "too_close_to_tell": 1}, "mean_difference": -0.11, "mean_absolute_difference_as_percent_of_the_mean_size": 23.3, "mean_absolute_difference_in_changes_between_members_as_percent_of_their_mean_size": 98.2}, "ωB97M-V on a cluster against r²SCAN+rVV10": {"on_each_member's_sign": {"agree": 2, "disagree": 0}, "on_each_pair's_order": {"agree": 1, "disagree": 0}, "mean_difference": 0.115, "mean_absolute_difference_as_percent_of_the_mean_size": 10.5, "mean_absolute_difference_in_changes_between_members_as_percent_of_their_mean_size": 20.0}}}, {"quantity": "the largest rise on the whole way from the reactants to the products, any desorption included, in eV", "methods_and_checks": [{"for": ["Al(NH₂)₂", "B(NH₂)₂", "Ga(NH₂)₂"], "about": "Plane-wave PAW DFT on slabs in VASP 6.6.1, with no zero-point terms. A learned potential proposed the structures, r²SCAN+rVV10 converged them, and any other method is a single point on those. This sort of step missed our check against measurements. Against 4 measured apparent activation energies, of silanes with silica's OH and of water with Al–CH₃, with zero-point terms added, r²SCAN+rVV10 was off by 0.27 eV on average (31% of their mean size), and too low in 2. On the same structures the error was 0.26 eV (30%) in HSE06-D3(BJ), 0.28 eV (33%) in rev-vdW-DF2, 0.48 eV (56%) in RPBE. Of 5 differences over 0.3 eV between those cases, r²SCAN+rVV10 had the right sign in 3, and was off by 0.45 eV (55%) on average. One reference was measured in supercritical CO₂, and one is our slope through two measured rates. No barrier of a metal precursor, or on a nitride, was checked. As a rough test of energies, one molecule's ligand exchanges in r²SCAN+rVV10 released this share of a whole cycle's measured heat, which includes the film's condensation: 72% for Al₂O₃. These checks, and any counts of repeated searches, are from calculations in our DFT code, another code. On our DFT code's structures for 81 cases, VASP's barriers and energies differed from that code's by a mean 0.016 eV in r²SCAN+rVV10 (1.4% of their mean size), by 0.009 eV or less in HSE06-D3(BJ) and RPBE (under 1%), and by 0.031 eV in rev-vdW-DF2 (3%). In the 38 quickest of 64 cases that were repeated whole, r²SCAN+rVV10's values differed by a median 0.013 eV (1%). But three of those searches ended with another path or site, and had values up to fourfold, or 1.5 eV, apart. RPBE has no dispersion term, so can put a state that dispersion binds, as it does a large adsorbed molecule, far too high. The methods' agreement is therefore also counted without it."}, {"for": ["Si(NH₂)₃", "Ta(NH₂)₄"], "about": "Plane-wave PAW DFT on slabs in VASP 6.6.1, with no zero-point terms. A learned potential proposed the structures, r²SCAN+rVV10 converged them, and any other method is a single point on those. This sort of step missed our check against measurements. Against 4 measured apparent activation energies, of silanes with silica's OH and of water with Al–CH₃, with zero-point terms added, r²SCAN+rVV10 was off by 0.27 eV on average (31% of their mean size), and too low in 2. On the same structures the error was 0.26 eV (30%) in HSE06-D3(BJ), 0.28 eV (33%) in rev-vdW-DF2, 0.48 eV (56%) in RPBE. Of 5 differences over 0.3 eV between those cases, r²SCAN+rVV10 had the right sign in 3, and was off by 0.45 eV (55%) on average. One reference was measured in supercritical CO₂, and one is our slope through two measured rates. No barrier of a metal precursor, or on a nitride, was checked. As a rough test of energies, one molecule's ligand exchanges in r²SCAN+rVV10 released this share of a whole cycle's measured heat, which includes the film's condensation: 72% for Al₂O₃. These checks, and any counts of repeated searches, are from calculations in our DFT code, another code. On our DFT code's structures for 81 cases, VASP's barriers and energies differed from that code's by a mean 0.016 eV in r²SCAN+rVV10 (1.4% of their mean size), by 0.009 eV or less in HSE06-D3(BJ) and RPBE (under 1%), and by 0.031 eV in rev-vdW-DF2 (3%). In the 38 quickest of 64 cases that were repeated whole, r²SCAN+rVV10's values differed by a median 0.013 eV (1%). But three of those searches ended with another path or site, and had values up to fourfold, or 1.5 eV, apart. RPBE has no dispersion term, so can put a state that dispersion binds, as it does a large adsorbed molecule, far too high. The methods' agreement is therefore also counted without it. A value “on a cluster” is a hybrid's on the slab, corrected to the named method on a cluster that is cut from it, and so isn't independent of that hybrid's."}], "members": [{"member": "Al(NH₂)₂", "note": "In such a lowest product the bridging N usually keeps both its H atoms, and the graft can gain a further bond to the surface, which the value includes.", "r²SCAN+rVV10": 1.79, "HSE06-D3(BJ)": 1.75, "rev-vdW-DF2": 1.67, "RPBE": 1.36}, {"member": "B(NH₂)₂", "r²SCAN+rVV10": 1.26, "HSE06-D3(BJ)": 1.25, "rev-vdW-DF2": 1.17, "RPBE": 0.71}, {"member": "Ga(NH₂)₂", "note": "Its own record lists a doubt. Its largest rise ends at a product far above its lowest. In such a lowest product the bridging N usually keeps both its H atoms, and the graft can gain a further bond to the surface, which the value includes.", "r²SCAN+rVV10": 2.16, "HSE06-D3(BJ)": 2.17, "rev-vdW-DF2": 1.92, "RPBE": 1.45}, {"member": "Si(NH₂)₃", "r²SCAN+rVV10": 1.17, "CCSD(T) on a cluster": 1.05, "HSE06-D3(BJ)": 1.11, "rev-vdW-DF2": 1.11, "RPBE": 0.89, "ωB97M-V on a cluster": 1.07}, {"member": "Ta(NH₂)₄", "note": "Its own record lists a doubt. Its largest rise ends at a product far above its lowest. Its barrier is out of a deeper well, in which a ligand has passed to the surface.", "r²SCAN+rVV10": 2.23, "HSE06-D3(BJ)": 2.15, "rev-vdW-DF2": 2.07, "RPBE": 1.65, "ωB97M-V on a cluster": 2.17}], "agreement": {"margin": 0.03, "all methods but RPBE and CCSD(T) on a cluster and ωB97M-V on a cluster": {"on_each_member's_sign": {"agree": 5, "disagree": 0}, "on_each_pair's_order": {"agree": 9, "disagree": 0, "too_close_to_tell": 1}}, "all methods": {"on_each_member's_sign": {"agree": 5, "disagree": 0}, "on_each_pair's_order": {"agree": 8, "disagree": 1, "too_close_to_tell": 1}}, "HSE06-D3(BJ) against r²SCAN+rVV10": {"on_each_member's_sign": {"agree": 5, "disagree": 0}, "on_each_pair's_order": {"agree": 9, "disagree": 0, "too_close_to_tell": 1}, "mean_difference": -0.036, "mean_absolute_difference_as_percent_of_the_mean_size": 2.3, "mean_absolute_difference_in_changes_between_members_as_percent_of_their_mean_size": 7.6}, "rev-vdW-DF2 against r²SCAN+rVV10": {"on_each_member's_sign": {"agree": 5, "disagree": 0}, "on_each_pair's_order": {"agree": 10, "disagree": 0}, "mean_difference": -0.134, "mean_absolute_difference_as_percent_of_the_mean_size": 7.8, "mean_absolute_difference_in_changes_between_members_as_percent_of_their_mean_size": 14.2}, "RPBE against r²SCAN+rVV10": {"on_each_member's_sign": {"agree": 5, "disagree": 0}, "on_each_pair's_order": {"agree": 9, "disagree": 1}, "mean_difference": -0.51, "mean_absolute_difference_as_percent_of_the_mean_size": 29.6, "mean_absolute_difference_in_changes_between_members_as_percent_of_their_mean_size": 33.4}, "ωB97M-V on a cluster against r²SCAN+rVV10": {"on_each_member's_sign": {"agree": 2, "disagree": 0}, "on_each_pair's_order": {"agree": 1, "disagree": 0}, "mean_difference": -0.08, "mean_absolute_difference_as_percent_of_the_mean_size": 4.7, "mean_absolute_difference_in_changes_between_members_as_percent_of_their_mean_size": 3.8}}}, {"quantity": "the saddle's energy from the gas, in eV", "methods_and_checks": [{"for": ["Al(NH₂)₂", "B(NH₂)₂", "Ga(NH₂)₂"], "about": "Plane-wave PAW DFT on slabs in VASP 6.6.1, with no zero-point terms. A learned potential proposed the structures, r²SCAN+rVV10 converged them, and any other method is a single point on those. This sort of step missed our check against measurements. Against 4 measured apparent activation energies, of silanes with silica's OH and of water with Al–CH₃, with zero-point terms added, r²SCAN+rVV10 was off by 0.27 eV on average (31% of their mean size), and too low in 2. On the same structures the error was 0.26 eV (30%) in HSE06-D3(BJ), 0.28 eV (33%) in rev-vdW-DF2, 0.48 eV (56%) in RPBE. Of 5 differences over 0.3 eV between those cases, r²SCAN+rVV10 had the right sign in 3, and was off by 0.45 eV (55%) on average. One reference was measured in supercritical CO₂, and one is our slope through two measured rates. No barrier of a metal precursor, or on a nitride, was checked. As a rough test of energies, one molecule's ligand exchanges in r²SCAN+rVV10 released this share of a whole cycle's measured heat, which includes the film's condensation: 72% for Al₂O₃. These checks, and any counts of repeated searches, are from calculations in our DFT code, another code. On our DFT code's structures for 81 cases, VASP's barriers and energies differed from that code's by a mean 0.016 eV in r²SCAN+rVV10 (1.4% of their mean size), by 0.009 eV or less in HSE06-D3(BJ) and RPBE (under 1%), and by 0.031 eV in rev-vdW-DF2 (3%). In the 38 quickest of 64 cases that were repeated whole, r²SCAN+rVV10's values differed by a median 0.013 eV (1%). But three of those searches ended with another path or site, and had values up to fourfold, or 1.5 eV, apart. RPBE has no dispersion term, so can put a state that dispersion binds, as it does a large adsorbed molecule, far too high. The methods' agreement is therefore also counted without it."}, {"for": ["Si(NH₂)₃", "Ta(NH₂)₄"], "about": "Plane-wave PAW DFT on slabs in VASP 6.6.1, with no zero-point terms. A learned potential proposed the structures, r²SCAN+rVV10 converged them, and any other method is a single point on those. This sort of step missed our check against measurements. Against 4 measured apparent activation energies, of silanes with silica's OH and of water with Al–CH₃, with zero-point terms added, r²SCAN+rVV10 was off by 0.27 eV on average (31% of their mean size), and too low in 2. On the same structures the error was 0.26 eV (30%) in HSE06-D3(BJ), 0.28 eV (33%) in rev-vdW-DF2, 0.48 eV (56%) in RPBE. Of 5 differences over 0.3 eV between those cases, r²SCAN+rVV10 had the right sign in 3, and was off by 0.45 eV (55%) on average. One reference was measured in supercritical CO₂, and one is our slope through two measured rates. No barrier of a metal precursor, or on a nitride, was checked. As a rough test of energies, one molecule's ligand exchanges in r²SCAN+rVV10 released this share of a whole cycle's measured heat, which includes the film's condensation: 72% for Al₂O₃. These checks, and any counts of repeated searches, are from calculations in our DFT code, another code. On our DFT code's structures for 81 cases, VASP's barriers and energies differed from that code's by a mean 0.016 eV in r²SCAN+rVV10 (1.4% of their mean size), by 0.009 eV or less in HSE06-D3(BJ) and RPBE (under 1%), and by 0.031 eV in rev-vdW-DF2 (3%). In the 38 quickest of 64 cases that were repeated whole, r²SCAN+rVV10's values differed by a median 0.013 eV (1%). But three of those searches ended with another path or site, and had values up to fourfold, or 1.5 eV, apart. RPBE has no dispersion term, so can put a state that dispersion binds, as it does a large adsorbed molecule, far too high. The methods' agreement is therefore also counted without it. A value “on a cluster” is a hybrid's on the slab, corrected to the named method on a cluster that is cut from it, and so isn't independent of that hybrid's."}], "members": [{"member": "Al(NH₂)₂", "note": "In such a lowest product the bridging N usually keeps both its H atoms, and the graft can gain a further bond to the surface, which the value includes.", "r²SCAN+rVV10": -1.88, "HSE06-D3(BJ)": -1.99, "rev-vdW-DF2": -1.76, "RPBE": -0.86}, {"member": "B(NH₂)₂", "r²SCAN+rVV10": -1.46, "HSE06-D3(BJ)": -1.53, "rev-vdW-DF2": -1.29, "RPBE": -0.34}, {"member": "Ga(NH₂)₂", "note": "Its own record lists a doubt. Its largest rise ends at a product far above its lowest. In such a lowest product the bridging N usually keeps both its H atoms, and the graft can gain a further bond to the surface, which the value includes.", "r²SCAN+rVV10": -2.26, "HSE06-D3(BJ)": -2.29, "rev-vdW-DF2": -2.07, "RPBE": -1.36}, {"member": "Si(NH₂)₃", "r²SCAN+rVV10": -1.66, "CCSD(T) on a cluster": -1.6, "HSE06-D3(BJ)": -1.76, "rev-vdW-DF2": -1.49, "RPBE": -0.48, "ωB97M-V on a cluster": -1.64}, {"member": "Ta(NH₂)₄", "note": "Its own record lists a doubt. Its largest rise ends at a product far above its lowest. Its barrier is out of a deeper well, in which a ligand has passed to the surface.", "r²SCAN+rVV10": -1.6, "HSE06-D3(BJ)": -1.6, "rev-vdW-DF2": -1.4, "RPBE": -0.34, "ωB97M-V on a cluster": -1.42}], "agreement": {"margin": 0.03, "all methods but RPBE and CCSD(T) on a cluster and ωB97M-V on a cluster": {"on_each_member's_sign": {"agree": 5, "disagree": 0}, "on_each_pair's_order": {"agree": 10, "disagree": 0}}, "all methods": {"on_each_member's_sign": {"agree": 5, "disagree": 0}, "on_each_pair's_order": {"agree": 9, "disagree": 0, "too_close_to_tell": 1}}, "HSE06-D3(BJ) against r²SCAN+rVV10": {"on_each_member's_sign": {"agree": 5, "disagree": 0}, "on_each_pair's_order": {"agree": 10, "disagree": 0}, "mean_difference": -0.062, "mean_absolute_difference_as_percent_of_the_mean_size": 3.5, "mean_absolute_difference_in_changes_between_members_as_percent_of_their_mean_size": 15.4}, "rev-vdW-DF2 against r²SCAN+rVV10": {"on_each_member's_sign": {"agree": 5, "disagree": 0}, "on_each_pair's_order": {"agree": 10, "disagree": 0}, "mean_difference": 0.17, "mean_absolute_difference_as_percent_of_the_mean_size": 9.6, "mean_absolute_difference_in_changes_between_members_as_percent_of_their_mean_size": 9.6}, "RPBE against r²SCAN+rVV10": {"on_each_member's_sign": {"agree": 5, "disagree": 0}, "on_each_pair's_order": {"agree": 9, "disagree": 0, "too_close_to_tell": 1}, "mean_difference": 1.1, "mean_absolute_difference_as_percent_of_the_mean_size": 61.9, "mean_absolute_difference_in_changes_between_members_as_percent_of_their_mean_size": 46.8}, "ωB97M-V on a cluster against r²SCAN+rVV10": {"on_each_member's_sign": {"agree": 2, "disagree": 0}, "on_each_pair's_order": {"agree": 1, "disagree": 0}, "mean_difference": 0.1, "mean_absolute_difference_as_percent_of_the_mean_size": 6.1, "mean_absolute_difference_in_changes_between_members_as_percent_of_their_mean_size": 266.7}}}, {"quantity": "the adsorption energy, in eV", "methods_and_checks": [{"for": ["Al(NH₂)₂", "B(NH₂)₂", "Ga(NH₂)₂"], "about": "Plane-wave PAW DFT on slabs in VASP 6.6.1, with no zero-point terms. A learned potential proposed the structures, r²SCAN+rVV10 converged them, and any other method is a single point on those. This sort of step missed our check against measurements. Against 4 measured apparent activation energies, of silanes with silica's OH and of water with Al–CH₃, with zero-point terms added, r²SCAN+rVV10 was off by 0.27 eV on average (31% of their mean size), and too low in 2. On the same structures the error was 0.26 eV (30%) in HSE06-D3(BJ), 0.28 eV (33%) in rev-vdW-DF2, 0.48 eV (56%) in RPBE. Of 5 differences over 0.3 eV between those cases, r²SCAN+rVV10 had the right sign in 3, and was off by 0.45 eV (55%) on average. One reference was measured in supercritical CO₂, and one is our slope through two measured rates. No barrier of a metal precursor, or on a nitride, was checked. As a rough test of energies, one molecule's ligand exchanges in r²SCAN+rVV10 released this share of a whole cycle's measured heat, which includes the film's condensation: 72% for Al₂O₃. These checks, and any counts of repeated searches, are from calculations in our DFT code, another code. On our DFT code's structures for 81 cases, VASP's barriers and energies differed from that code's by a mean 0.016 eV in r²SCAN+rVV10 (1.4% of their mean size), by 0.009 eV or less in HSE06-D3(BJ) and RPBE (under 1%), and by 0.031 eV in rev-vdW-DF2 (3%). In the 38 quickest of 64 cases that were repeated whole, r²SCAN+rVV10's values differed by a median 0.013 eV (1%). But three of those searches ended with another path or site, and had values up to fourfold, or 1.5 eV, apart. RPBE has no dispersion term, so can put a state that dispersion binds, as it does a large adsorbed molecule, far too high. The methods' agreement is therefore also counted without it."}, {"for": ["Si(NH₂)₃", "Ta(NH₂)₄"], "about": "Plane-wave PAW DFT on slabs in VASP 6.6.1, with no zero-point terms. A learned potential proposed the structures, r²SCAN+rVV10 converged them, and any other method is a single point on those. This sort of step missed our check against measurements. Against 4 measured apparent activation energies, of silanes with silica's OH and of water with Al–CH₃, with zero-point terms added, r²SCAN+rVV10 was off by 0.27 eV on average (31% of their mean size), and too low in 2. On the same structures the error was 0.26 eV (30%) in HSE06-D3(BJ), 0.28 eV (33%) in rev-vdW-DF2, 0.48 eV (56%) in RPBE. Of 5 differences over 0.3 eV between those cases, r²SCAN+rVV10 had the right sign in 3, and was off by 0.45 eV (55%) on average. One reference was measured in supercritical CO₂, and one is our slope through two measured rates. No barrier of a metal precursor, or on a nitride, was checked. As a rough test of energies, one molecule's ligand exchanges in r²SCAN+rVV10 released this share of a whole cycle's measured heat, which includes the film's condensation: 72% for Al₂O₃. These checks, and any counts of repeated searches, are from calculations in our DFT code, another code. On our DFT code's structures for 81 cases, VASP's barriers and energies differed from that code's by a mean 0.016 eV in r²SCAN+rVV10 (1.4% of their mean size), by 0.009 eV or less in HSE06-D3(BJ) and RPBE (under 1%), and by 0.031 eV in rev-vdW-DF2 (3%). In the 38 quickest of 64 cases that were repeated whole, r²SCAN+rVV10's values differed by a median 0.013 eV (1%). But three of those searches ended with another path or site, and had values up to fourfold, or 1.5 eV, apart. RPBE has no dispersion term, so can put a state that dispersion binds, as it does a large adsorbed molecule, far too high. The methods' agreement is therefore also counted without it. A value “on a cluster” is a hybrid's on the slab, corrected to the named method on a cluster that is cut from it, and so isn't independent of that hybrid's."}], "members": [{"member": "Al(NH₂)₂", "note": "In such a lowest product the bridging N usually keeps both its H atoms, and the graft can gain a further bond to the surface, which the value includes.", "r²SCAN+rVV10": -2.79, "HSE06-D3(BJ)": -2.89, "rev-vdW-DF2": -2.59, "RPBE": -1.87}, {"member": "B(NH₂)₂", "r²SCAN+rVV10": -2.27, "HSE06-D3(BJ)": -2.35, "rev-vdW-DF2": -2.05, "RPBE": -0.88}, {"member": "Ga(NH₂)₂", "note": "Its own record lists a doubt. Its largest rise ends at a product far above its lowest. In such a lowest product the bridging N usually keeps both its H atoms, and the graft can gain a further bond to the surface, which the value includes.", "r²SCAN+rVV10": -2.86, "HSE06-D3(BJ)": -2.97, "rev-vdW-DF2": -2.6, "RPBE": -1.43}, {"member": "Si(NH₂)₃", "r²SCAN+rVV10": -2.48, "CCSD(T) on a cluster": -2.52, "HSE06-D3(BJ)": -2.56, "rev-vdW-DF2": -2.31, "RPBE": -1.37, "ωB97M-V on a cluster": -2.52}, {"member": "Ta(NH₂)₄", "note": "Its own record lists a doubt. Its largest rise ends at a product far above its lowest. Its barrier is out of a deeper well, in which a ligand has passed to the surface.", "r²SCAN+rVV10": -2.81, "HSE06-D3(BJ)": -2.89, "rev-vdW-DF2": -2.57, "RPBE": -1.7, "ωB97M-V on a cluster": -2.85}], "agreement": {"margin": 0.03, "all methods but RPBE and CCSD(T) on a cluster and ωB97M-V on a cluster": {"on_each_member's_sign": {"agree": 5, "disagree": 0}, "on_each_pair's_order": {"agree": 7, "disagree": 0, "too_close_to_tell": 3}}, "all methods": {"on_each_member's_sign": {"agree": 5, "disagree": 0}, "on_each_pair's_order": {"agree": 7, "disagree": 2, "too_close_to_tell": 1}}, "HSE06-D3(BJ) against r²SCAN+rVV10": {"on_each_member's_sign": {"agree": 5, "disagree": 0}, "on_each_pair's_order": {"agree": 9, "disagree": 0, "too_close_to_tell": 1}, "mean_difference": -0.09, "mean_absolute_difference_as_percent_of_the_mean_size": 3.4, "mean_absolute_difference_in_changes_between_members_as_percent_of_their_mean_size": 5.3}, "rev-vdW-DF2 against r²SCAN+rVV10": {"on_each_member's_sign": {"agree": 5, "disagree": 0}, "on_each_pair's_order": {"agree": 7, "disagree": 0, "too_close_to_tell": 3}, "mean_difference": 0.218, "mean_absolute_difference_as_percent_of_the_mean_size": 8.3, "mean_absolute_difference_in_changes_between_members_as_percent_of_their_mean_size": 14.6}, "RPBE against r²SCAN+rVV10": {"on_each_member's_sign": {"agree": 5, "disagree": 0}, "on_each_pair's_order": {"agree": 7, "disagree": 2, "too_close_to_tell": 1}, "mean_difference": 1.19, "mean_absolute_difference_as_percent_of_the_mean_size": 45.1, "mean_absolute_difference_in_changes_between_members_as_percent_of_their_mean_size": 86.1}, "ωB97M-V on a cluster against r²SCAN+rVV10": {"on_each_member's_sign": {"agree": 2, "disagree": 0}, "on_each_pair's_order": {"agree": 1, "disagree": 0}, "mean_difference": -0.04, "mean_absolute_difference_as_percent_of_the_mean_size": 1.5, "mean_absolute_difference_in_changes_between_members_as_percent_of_their_mean_size": 0.0}}}, {"quantity": "the reaction energy, in eV", "methods_and_checks": [{"for": ["Al(NH₂)₂", "B(NH₂)₂", "Ga(NH₂)₂"], "about": "Plane-wave PAW DFT on slabs in VASP 6.6.1, with no zero-point terms. A learned potential proposed the structures, r²SCAN+rVV10 converged them, and any other method is a single point on those. This sort of step missed our check against measurements. Against 4 measured apparent activation energies, of silanes with silica's OH and of water with Al–CH₃, with zero-point terms added, r²SCAN+rVV10 was off by 0.27 eV on average (31% of their mean size), and too low in 2. On the same structures the error was 0.26 eV (30%) in HSE06-D3(BJ), 0.28 eV (33%) in rev-vdW-DF2, 0.48 eV (56%) in RPBE. Of 5 differences over 0.3 eV between those cases, r²SCAN+rVV10 had the right sign in 3, and was off by 0.45 eV (55%) on average. One reference was measured in supercritical CO₂, and one is our slope through two measured rates. No barrier of a metal precursor, or on a nitride, was checked. As a rough test of energies, one molecule's ligand exchanges in r²SCAN+rVV10 released this share of a whole cycle's measured heat, which includes the film's condensation: 72% for Al₂O₃. These checks, and any counts of repeated searches, are from calculations in our DFT code, another code. On our DFT code's structures for 81 cases, VASP's barriers and energies differed from that code's by a mean 0.016 eV in r²SCAN+rVV10 (1.4% of their mean size), by 0.009 eV or less in HSE06-D3(BJ) and RPBE (under 1%), and by 0.031 eV in rev-vdW-DF2 (3%). In the 38 quickest of 64 cases that were repeated whole, r²SCAN+rVV10's values differed by a median 0.013 eV (1%). But three of those searches ended with another path or site, and had values up to fourfold, or 1.5 eV, apart. RPBE has no dispersion term, so can put a state that dispersion binds, as it does a large adsorbed molecule, far too high. The methods' agreement is therefore also counted without it."}, {"for": ["Si(NH₂)₃", "Ta(NH₂)₄"], "about": "Plane-wave PAW DFT on slabs in VASP 6.6.1, with no zero-point terms. A learned potential proposed the structures, r²SCAN+rVV10 converged them, and any other method is a single point on those. This sort of step missed our check against measurements. Against 4 measured apparent activation energies, of silanes with silica's OH and of water with Al–CH₃, with zero-point terms added, r²SCAN+rVV10 was off by 0.27 eV on average (31% of their mean size), and too low in 2. On the same structures the error was 0.26 eV (30%) in HSE06-D3(BJ), 0.28 eV (33%) in rev-vdW-DF2, 0.48 eV (56%) in RPBE. Of 5 differences over 0.3 eV between those cases, r²SCAN+rVV10 had the right sign in 3, and was off by 0.45 eV (55%) on average. One reference was measured in supercritical CO₂, and one is our slope through two measured rates. No barrier of a metal precursor, or on a nitride, was checked. As a rough test of energies, one molecule's ligand exchanges in r²SCAN+rVV10 released this share of a whole cycle's measured heat, which includes the film's condensation: 72% for Al₂O₃. These checks, and any counts of repeated searches, are from calculations in our DFT code, another code. On our DFT code's structures for 81 cases, VASP's barriers and energies differed from that code's by a mean 0.016 eV in r²SCAN+rVV10 (1.4% of their mean size), by 0.009 eV or less in HSE06-D3(BJ) and RPBE (under 1%), and by 0.031 eV in rev-vdW-DF2 (3%). In the 38 quickest of 64 cases that were repeated whole, r²SCAN+rVV10's values differed by a median 0.013 eV (1%). But three of those searches ended with another path or site, and had values up to fourfold, or 1.5 eV, apart. RPBE has no dispersion term, so can put a state that dispersion binds, as it does a large adsorbed molecule, far too high. The methods' agreement is therefore also counted without it. A value “on a cluster” is a hybrid's on the slab, corrected to the named method on a cluster that is cut from it, and so isn't independent of that hybrid's."}], "members": [{"member": "Al(NH₂)₂", "note": "In such a lowest product the bridging N usually keeps both its H atoms, and the graft can gain a further bond to the surface, which the value includes.", "r²SCAN+rVV10": -1.5, "HSE06-D3(BJ)": -1.64, "rev-vdW-DF2": -1.36, "RPBE": -1.06}, {"member": "B(NH₂)₂", "r²SCAN+rVV10": -1.01, "HSE06-D3(BJ)": -1.1, "rev-vdW-DF2": -0.88, "RPBE": -0.17}, {"member": "Ga(NH₂)₂", "note": "Its own record lists a doubt. Its largest rise ends at a product far above its lowest. In such a lowest product the bridging N usually keeps both its H atoms, and the graft can gain a further bond to the surface, which the value includes.", "r²SCAN+rVV10": -1.5, "HSE06-D3(BJ)": -1.61, "rev-vdW-DF2": -1.38, "RPBE": -1.11}, {"member": "Si(NH₂)₃", "r²SCAN+rVV10": -1.32, "CCSD(T) on a cluster": -1.47, "HSE06-D3(BJ)": -1.45, "rev-vdW-DF2": -1.21, "RPBE": -0.58, "ωB97M-V on a cluster": -1.45}, {"member": "Ta(NH₂)₄", "note": "Its own record lists a doubt. Its largest rise ends at a product far above its lowest. Its barrier is out of a deeper well, in which a ligand has passed to the surface.", "r²SCAN+rVV10": -1.29, "HSE06-D3(BJ)": -1.36, "rev-vdW-DF2": -1.15, "RPBE": -0.73}], "agreement": {"margin": 0.03, "all methods but RPBE and CCSD(T) on a cluster and ωB97M-V on a cluster": {"on_each_member's_sign": {"agree": 5, "disagree": 0}, "on_each_pair's_order": {"agree": 8, "disagree": 0, "too_close_to_tell": 2}}, "all methods": {"on_each_member's_sign": {"agree": 5, "disagree": 0}, "on_each_pair's_order": {"agree": 8, "disagree": 1, "too_close_to_tell": 1}}, "HSE06-D3(BJ) against r²SCAN+rVV10": {"on_each_member's_sign": {"agree": 5, "disagree": 0}, "on_each_pair's_order": {"agree": 8, "disagree": 0, "too_close_to_tell": 2}, "mean_difference": -0.108, "mean_absolute_difference_as_percent_of_the_mean_size": 8.2, "mean_absolute_difference_in_changes_between_members_as_percent_of_their_mean_size": 15.1}, "rev-vdW-DF2 against r²SCAN+rVV10": {"on_each_member's_sign": {"agree": 5, "disagree": 0}, "on_each_pair's_order": {"agree": 8, "disagree": 0, "too_close_to_tell": 2}, "mean_difference": 0.128, "mean_absolute_difference_as_percent_of_the_mean_size": 9.7, "mean_absolute_difference_in_changes_between_members_as_percent_of_their_mean_size": 6.7}, "RPBE against r²SCAN+rVV10": {"on_each_member's_sign": {"agree": 5, "disagree": 0}, "on_each_pair's_order": {"agree": 8, "disagree": 0, "too_close_to_tell": 2}, "mean_difference": 0.594, "mean_absolute_difference_as_percent_of_the_mean_size": 44.9, "mean_absolute_difference_in_changes_between_members_as_percent_of_their_mean_size": 100.8}}}]}